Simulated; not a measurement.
{"material": "amorphous As₅Se₆₇Te₂₈", "nominal_atomic_percent": {"As": 5.0, "Se": 67.0, "Te": 28.0}, "how_its_cells_were_made": "A learned potential (a NEP) cooled 6 melts of about 100 atoms (starting temperature 1200 K) at 0.7 K/ps, under 0.3 GPa, and another, PET-MAD, annealed them. VASP, in r²SCAN+rVV10 without spin, then relaxed each glass's atoms and volume at 0 K. The melts were cooled under a load, which was chosen to bring six trial glasses near their measured densities. So fast a quench leaves more disorder than a real glass has, and the composition may really crystallise or unmix.", "cell": "Number 3 of 6. One cell's values scatter about the glass's.", "atoms_in_the_cell": {"As": 4, "Se": 66, "Te": 28}, "structure": {"method": "A learned potential's quench, last relaxed in r²SCAN+rVV10 by our DFT code.", "cubic_cell_side_angstrom": 14.582, "positions_angstrom": {"As": [[10.26, 8.44, 7.98], [14.34, 10.03, 1.37], [9.21, 6.74, 1.42], [1.92, 7.2, 2.08]], "Se": [[9.73, 2.41, 11.38], [14.13, 8.04, 0.06], [1.59, 3.41, 3.25], [11.34, 12.52, 3.04], [4.94, 0.53, 6.69], [2.0, 7.22, 11.82], [2.52, 12.3, 0.96], [2.21, 1.97, 7.03], [6.42, 13.06, 1.97], [5.52, 13.5, 13.68], [2.92, 3.09, 9.08], [12.26, 5.73, 9.34], [11.16, 10.02, 9.59], [13.09, 11.43, 4.19], [6.59, 12.5, 8.54], [7.19, 2.79, 14.44], [12.94, 1.0, 9.96], [3.91, 1.4, 1.2], [13.79, 5.32, 12.64], [7.38, 11.9, 4.68], [4.73, 12.71, 7.17], [1.34, 13.54, 9.28], [8.32, 6.54, 13.71], [4.83, 7.46, 9.03], [3.86, 1.29, 10.24], [3.41, 7.65, 0.19], [11.59, 3.25, 1.25], [8.46, 14.22, 1.66], [14.03, 8.41, 6.97], [9.46, 1.25, 4.67], [14.41, 6.09, 7.1], [5.78, 6.83, 11.05], [0.82, 0.52, 0.46], [11.44, 3.81, 8.24], [5.79, 4.45, 10.9], [8.0, 9.28, 8.01], [0.32, 10.27, 10.56], [9.58, 13.11, 10.5], [12.32, 11.26, 6.4], [12.21, 11.04, 13.37], [3.15, 8.02, 6.26], [1.14, 11.03, 14.19], [13.32, 2.27, 5.54], [1.41, 9.37, 3.02], [13.19, 14.35, 0.14], [12.54, 0.12, 6.18], [4.08, 10.69, 1.62], [0.01, 2.92, 7.39], [10.37, 8.84, 1.45], [4.46, 0.6, 4.4], [8.57, 0.91, 14.24], [7.56, 2.1, 3.58], [2.32, 0.72, 11.97], [7.02, 7.35, 2.17], [12.43, 6.01, 3.71], [5.17, 9.69, 12.44], [11.62, 1.22, 11.95], [8.68, 11.9, 12.34], [3.83, 6.59, 3.4], [2.12, 12.62, 5.39], [0.64, 12.44, 7.17], [10.49, 6.21, 10.81], [5.32, 13.15, 11.34], [0.82, 2.85, 14.57], [8.51, 0.11, 6.52], [10.8, 9.48, 5.84]], "Te": [[11.46, 8.57, 13.63], [7.31, 3.88, 8.96], [8.68, 8.85, 12.63], [13.14, 5.23, 1.34], [3.8, 3.92, 2.18], [7.4, 7.8, 4.7], [6.13, 11.05, 14.57], [1.89, 0.49, 4.31], [2.94, 5.25, 14.09], [1.89, 5.92, 5.29], [13.0, 8.59, 10.7], [12.08, 0.33, 2.37], [1.66, 9.26, 8.04], [8.58, 11.68, 7.01], [8.18, 0.65, 10.15], [10.24, 12.3, 14.35], [6.87, 4.39, 4.67], [3.55, 11.3, 11.36], [4.91, 1.92, 13.51], [10.74, 0.52, 8.0], [2.28, 6.71, 9.47], [11.32, 5.14, 13.1], [13.7, 12.95, 10.29], [10.64, 4.21, 3.95], [0.67, 2.94, 12.01], [9.74, 4.76, 6.59], [5.76, 9.97, 4.95], [5.34, 3.82, 6.86]]}}, "density": {"method": "The volume that VASP's r²SCAN+rVV10 gave after the learned potential's quench.", "known_error": "It was about 4% under the measured density in 32 chalcogenide glasses and films.", "g_per_cm3": 4.87}, "thermal_conductivity": {"method": "Calculated by the harmonic theory of Allen and Feldman, in r²SCAN+rVV10 without spin, by our plane-wave PAW DFT code. That relaxed the cell's atoms again at its volume, to 0.003 eV/Å, and found its force constants by perturbation theory, at 300 eV and Γ. They were interpolated to 4×4×4 wavevectors. The long-ranged forces of the Born charges are left out in this cell, where the filled and empty levels at that k-point, which may be a defect's, lie within 0.5 eV, and the levels there are smeared by 0.05 eV. A mode's diffusivity sums its couplings to the others by the heat flux, and we gave that sum's delta function a Gaussian's standard deviation of 0.32 meV, which is four spacings of the lower half of the modes. The modes have Bose–Einstein statistics, and the structure is frozen at every temperature. Anharmonicity, the long free paths of sound waves, any electrons' heat and a film's interfaces are left out.", "known_error": "It usually reads low, and it failed its check on changes. For about 35 chalcogenide glasses and films at room temperature, it gave a median of about 0.75 of the measured value, and 0.6 to 1.15 for eight in ten. Most bulk selenides read about 0.7, as did Ge₂Sb₂Te₅, the best-measured film, while one laboratory's films and two Te-rich glasses mostly read high. It followed the changes among bulk Ge–Ga–Se glasses, but among like tellurides it did worse than assuming none. Other temperatures are unchecked, and many such glasses soften or crystallise below 600 K.", "at_300_k_w_per_m_k": 0.134, "along_x_y_and_z_at_300_k_w_per_m_k": [0.128, 0.135, 0.139], "by_temperature_w_per_m_k": {"100 K": 0.126, "150 K": 0.131, "200 K": 0.133, "250 K": 0.134, "300 K": 0.134, "400 K": 0.135, "500 K": 0.135, "600 K": 0.135}}, "run_times": ["r²SCAN+rVV10 relaxation, perturbation theory and Allen–Feldman sums in our DFT code (98 atoms): 1,003 s on 16 vCPUs (AMD EPYC)."]}